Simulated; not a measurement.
{"film": "amorphous In–La oxide (In:La = 5:1)", "defect": "an oxygen vacancy", "series": "Oxygen vacancies in amorphous In–La oxide (In:La = 5:1), from site to site", "method": "Plane-wave PAW DFT in our DFT code, at the one k-point (¼, ¼, ¼) and at the film's own fixed lattice. r²SCAN found the structures, with the middle of a smooth cutoff at 330 eV in the searches and then at 540 eV. HSE06, DD-PBE0 and HISS are single points at those structures, at 510 eV. DD-PBE0 has 1/ε∞ = 0.245 of exact exchange, by the film's calculated ε∞, and HISS is a double range-separated hybrid. An even number of electrons was relaxed without spin, and then tested for a lower magnetic state in r²SCAN, but in the hybrids only at saddles with a narrow gap. \"HSE06, relaxed\" is no single point, but has each structure converged again in HSE06. At each charge DFT relaxed starting structures about the site, and for a full shell that stayed there a learned potential proposed more. The lowest form at the site was taken, which needn't be the lowest in the cell. Where hops were searched, it then settled, step by step, into any lower minimum that it reaches with its electrons kept, either over less than 0.2 eV or, if that minimum is no hop away, by a way no higher than its lowest hop. Values are for the settled form unless they say otherwise. A vacancy lies at that O site of the perfect film which is left over when all O are matched to those by the least movement, so it can move while trapped electrons stay on some of the same metals. An ionised one often settles at another site, and its main level then includes that move. Annealing, which wasn't done, would let an ionised one find lower sites and the glass close up further about it, and so raise its levels. Where no other start held two electrons, some moved metals or an O by 1 to 3 Å to make room for them, and how fast such a form arises is unknown. A formation energy has the Fermi level at the conduction edge, counts O from ½O₂ and H from ½H₂ at rest, and has Kumagai and Oba's correction for a charge's images. A level (q/q′) is the Fermi level at which those charges tie. Levels are counted from the same method's conduction edge in the perfect cell, with its atoms at rest, so a negative one is in the gap and a positive one in the band. That edge is at Γ, from a 2×2×2 mesh. Electrons that spread over more than a quarter of the atoms are the band's, and give no value. Atoms' shares and charges, lengths and harmonic wavenumbers are r²SCAN's. A free energy adds the ideal gas and three modes for each atom that comes or goes, and no other change in the film's vibrations or edges. To see whether the glass itself had relaxed, each full shell's form was undone, with any missing O put back in the best of up to 25 holes. A form one hop away wasn't, and may include such a gain. It's the end of one of the lowest few hops, and others may end lower. A metal counts as bonded to O and to H within 2.65 and 2.45 Å for In and 3.2 and 2.9 Å for La. A bond to O is broken or made if it passes that by 0.15 Å on both sides. Coordinates are in Å from the O, the vacant site, the H or the middle of two H.", "film's_making": "The film is modelled by 6 cubic and periodic cells of 150 atoms, with no surface and no hydrogen of their own. They're fully oxidised (In at +3, La at +3), so no cation dopes them, and they have no carriers. A learned potential cooled each from a melt, at 30 K/ps from 1,900 to 700 K, at no pressure. Its cations began mixed at random, and cells so small can't show whether they would separate. r²SCAN relaxed the cells to zero pressure, though a cube keeps a shear stress, mostly of 1 to 2 GPa, and aged them: it put a vacancy (neutral, and +2) or a proton at each O, or a hydride beside each metal atom, relaxed, undid that and relaxed again, and kept forms that were over 0.04 eV lower with no O–O or metal–metal bond. A wider search can still find lower ones. A sputtered or ALD film isn't made so, and its structure may differ.", "known_errors": "A random sample of defects was repeated, across some tens of amorphous oxides of In or Sn with various other cations. At the same structures, 34 r²SCAN levels differed in VASP by 0.03 eV, and 70 formation energies by 0.05 (root mean squares; 2 and 4% of the gap). From each method's conduction edge, 136 levels lay on average 0.53 eV higher in r²SCAN than in the RPA with G₀W₀'s edge, and 0.38 higher in HSE06 (20 and 14% of G₀W₀'s gap). DD-PBE0's and HISS's differed from the RPA's by 2 and 4% of it (root mean squares), though their gaps are 19 and 23% wider. None of those was a one-electron level, or that of a hydroxyl's own search. The following tests are of the same methods in amorphous In–Ga–Zn oxides, and not in this film. At 34 sites r²SCAN's search was repeated with twice the effort and another seed. Of their 60 forms, 49 kept their energy within 0.05 eV. Seven came out lower, by up to 0.4 eV (about 30% of r²SCAN's gap), and four higher, by up to 0.75. Forms in five compositions were relaxed again in cells eight times as large, in r²SCAN at the lower cutoff and with no new search. Some bare vacancies then gave their electrons to the band, and fell by 0.4 to 1.5 eV (30% of r²SCAN's gap or more), so the small cell can hold forms that a film wouldn't. They were all three neutral ones whose filled level lay within 0.3 eV of the conduction edge, three of 13 from there to 0.7, and seven of nine at +1 within 0.6, but none of 13 deeper forms. With electrons kept at the defect, 39 levels moved by 0.05 eV (root mean square; 4% of that gap), and 81 formation energies by 0.06, but 20 others, in which more than five atoms move over 0.5 Å, by 0.18 (15%). Where the ionised vacancy barely stays at its site, how far it settles depends on the search. ", "lab_check": "Nothing that this method gives for defects in this film has been checked against measurements. Against six measured amorphous oxides with Sn or Mg, HSE06's gaps were on average 31% too narrow, and HISS's and DD-PBE0's 12 and 15% off (root mean squares). What follows is of the same method in oxides of In, Ga and Zn alone. We found no measured thermodynamic level or formation energy of this defect in an amorphous film, so those and their trends with composition are unchecked. In crystalline ZnO, each method makes the vacancy deep, with no stable +1 charge, as is observed. Its filled level's depth there was 32% (1.0 eV) less than its absorption peak's energy in HSE06, which misses our bar of 0.8 eV, and 9 to 11% less in DD-PBE0 and HISS. With no bar set, 53 neutral vacancies' filled levels in amorphous InGaZnO₄ were compared with the mean optical depths of states in two sorts of transistor, which were put down to vacancies only by comparison with DFT. On average HSE06's were 17 and 31% too shallow, DD-PBE0's 36 and 13% too deep, and HISS's within 15%. HSE06's gap of amorphous InGaZnO₄ is 21% under measured ones, and DD-PBE0's and HISS's are 8 to 9% over.", "cell": {"atoms": "In50 La10 O90", "side_Å": 12.8, "film's_density_g/cm³": 6.82}, "site": "cell 1, site 89 (In4), an O that was chosen at random, apart from its cell's others", "that_O_in_the_perfect_film": {"its_metals_(and_how_many_O_each_has)": "In at 2.05 Å (5 O), In at 2.11 Å (6 O), In at 2.13 Å (5 O), In at 2.27 Å (6 O)", "Bader_charge_e": -1.31, "electron's_potential_energy_over_the_mean_at_O_eV": -0.1, "atoms_within_3.5_Å_xyz": "O 0.00 0.00 0.00; In -0.27 2.02 0.20; In 1.03 -1.81 -0.33; In -1.83 -0.74 -0.79; In -0.25 -0.61 2.18; O -2.23 -0.50 1.44; O 0.26 1.61 2.18; O -0.47 -1.77 -2.02; O -0.72 -2.59 0.89; O 1.65 -1.70 1.88; O 2.89 -0.86 -0.53; O 1.80 2.60 -0.09; O -2.63 0.94 -1.73; O 1.62 0.92 -2.88; O -2.37 2.42 0.72"}, "cell's_gap_eV": {"r²SCAN": 1.59, "HSE06": 2.47, "DD-PBE0": 3.13, "HISS": 3.3, "HSE06, relaxed": 2.56}, "calculated_static_permittivity_in_the_correction": 17.0, "charges": [{"charge": "+2", "starting_structures": "25, of which 13 went to another place or bonding", "has_settled_at_another_O_site": {"its_metals_(and_how_many_O_each_has)": "In at 2.09 Å (6 O), In at 2.10 Å (5 O), In at 2.26 Å (6 O), La at 2.64 Å (8 O)", "Bader_charge_e": -1.3, "electron's_potential_energy_over_the_mean_at_O_eV": 0.13}, "from_the_chosen_site_Å": 2.72, "film's_change": {"furthest_move": "O by 1.74 Å", "move_over_0.5_Å": "5 O", "bonds_broken": "1 In–O and 1 La–O", "bonds_made": "3 In–O"}, "atoms_within_3.5_Å_xyz": "O 0.45 1.48 0.75; In 1.04 1.11 -1.39; In -1.49 0.91 1.30; O 0.16 -0.70 -2.22; In 1.58 -0.05 1.84; O 1.55 -1.81 0.77; O -0.36 -0.67 2.46; La 0.00 -2.74 -0.87; O -2.74 0.46 -1.59; O 2.91 0.08 -1.62; O -1.59 -2.87 0.81; O -0.37 2.50 -2.26; O -3.10 -0.36 1.49", "formation_energy_eV": {"r²SCAN": 2.51, "HSE06": 2.7, "DD-PBE0": 3.3, "HISS": 3.75, "HSE06, relaxed": 2.75}, "of_which_the_images'_correction_in_r²SCAN_eV": 0.29, "a_lower_form_one_hop_away": {"hop": "the vacancy moves", "barrier_in_r²SCAN_eV": 0.35, "formation_energy_eV": {"r²SCAN": 2.06, "HSE06": 2.15, "DD-PBE0": 2.75, "HISS": 3.12, "HSE06, relaxed": 2.2}}, "formation_energy_at_the_chosen_site,_before_it_settles_eV": {"r²SCAN": 2.63, "HSE06": 2.68, "DD-PBE0": 3.29, "HISS": 3.69, "HSE06, relaxed": 2.73}}, {"charge": "+1", "starting_structures": "5, of which 1 gave electrons to the conduction band", "trapped_electrons": {"of_the_highest_filled_level": "In with 4 O has 27% (and gains 0.45 e), In with 4 O has 9% (and gains 0.19 e)", "closest_of_those_metals": "In–In at 3.03 Å, against 3.32 in the perfect film"}, "film's_change": {"furthest_move": "In by 0.88 Å", "move_over_0.5_Å": "1 In and 1 O", "bonds_broken": "2 In–O", "bonds_made": "2 In–O"}, "trapped_electrons'_Kohn–Sham_level_eV": {"r²SCAN": -0.49, "HSE06": -0.96, "DD-PBE0": -1.59, "HISS": -1.49, "HSE06, relaxed": -0.94}, "formation_energy_eV": {"r²SCAN": 3.05, "HSE06": 3.0, "DD-PBE0": 3.31, "HISS": 3.72, "HSE06, relaxed": 3.02}, "of_which_the_images'_correction_in_r²SCAN_eV": 0.06}, {"charge": "0", "starting_structures": "34, of which 9 gave electrons to the conduction band", "trapped_electrons": {"of_the_highest_filled_level": "In with 4 O has 25% (and gains 0.76 e), In with 4 O has 10% (and gains 0.32 e)", "closest_of_those_metals": "In–In at 2.82 Å, against 3.32 in the perfect film"}, "film's_change": {"furthest_move": "In by 0.92 Å", "move_over_0.5_Å": "2 In and 1 O", "bonds_broken": "2 In–O", "bonds_made": "2 In–O and 1 La–O"}, "atoms_within_3.5_Å_xyz": "In -0.07 1.53 0.07; In -1.79 -0.57 -0.70; In 0.95 -1.85 -0.22; O -0.43 -1.64 -1.92; O -2.17 -0.55 1.52; O 0.41 1.89 2.05; O -0.79 -2.63 0.82; O 2.77 -0.85 -0.48; In -0.53 -1.39 2.60; O 1.56 -1.80 1.94; O 1.88 2.55 -0.16; O -2.84 0.95 -1.71; O -0.53 3.12 -1.38; O -2.39 2.41 0.80", "trapped_electrons'_Kohn–Sham_level_eV": {"r²SCAN": -0.46, "HSE06": -0.95, "DD-PBE0": -1.58, "HISS": -1.41, "HSE06, relaxed": -1.03}, "formation_energy_eV": {"r²SCAN": 2.97, "HSE06": 2.73, "DD-PBE0": 2.74, "HISS": 3.18, "HSE06, relaxed": 2.72}}], "level_(+2/0)_from_the_conduction_edge_eV": {"r²SCAN": 0.23, "HSE06": 0.01, "DD-PBE0": -0.28, "HISS": -0.28, "HSE06, relaxed": -0.02}, "that_level_with_the_lower_forms_one_hop_away_eV": {"r²SCAN": 0.46, "HSE06": 0.29, "DD-PBE0": -0.01, "HISS": 0.03, "HSE06, relaxed": 0.26}, "stable_charge_at_the_conduction_edge,_before_any_hop": {"r²SCAN": "+2", "HSE06": "+2", "DD-PBE0": "0", "HISS": "0", "HSE06, relaxed": "0"}, "those_methods_agree_on_it": false, "levels_with_every_charge_at_the_chosen_site_eV": {"(+2/0)": {"r²SCAN": 0.17, "HSE06": 0.03, "DD-PBE0": -0.28, "HISS": -0.25, "HSE06, relaxed": 0.0}, "(+2/+1)": {"r²SCAN": 0.42, "HSE06": 0.32, "DD-PBE0": 0.02, "HISS": 0.04, "HSE06, relaxed": 0.29}, "(+1/0)": {"r²SCAN": -0.08, "HSE06": -0.27, "DD-PBE0": -0.57, "HISS": -0.55, "HSE06, relaxed": -0.3}}, "correlation_energy_U_there,_the_second_electron's_level_less_the_first's_eV": {"r²SCAN": -0.5, "HSE06": -0.6, "DD-PBE0": -0.6, "HISS": -0.58, "HSE06, relaxed": -0.6}, "notes": ["At charge +1, in r²SCAN, the highest filled level lies over the conduction edge or within 0.6 eV of it, so in a larger cell the band may take its electrons.", "In HISS and relaxed HSE06, the other charge is the stable one after that hop."], "note_on_the_runs": "A run of rough relaxations has up to four, with the time of all and the steps of the longest.", "run_times": ["rough r²SCAN relaxations of a search, in our DFT code, 44 runs (149 to 150 atoms): 53 to 1,727 s each on 4 vCPUs (AMD EPYC, AMD EPYC 9755, Intel Xeon).", "relaxations with a learned potential, and not DFT, 2 runs (149 atoms): 7 to 8 s each on one shared H100.", "r²SCAN relaxation and single point, in our DFT code, 6 runs (149 to 150 atoms): 190 to 706 s each on 8 vCPUs (AMD EPYC 9755).", "single points in HSE06, DD-PBE0, HISS, with the search for lower states, in our DFT code, 5 runs (149 to 150 atoms): 36 to 140 s each on one H100.", "HSE06 relaxation and single point, in our DFT code, 5 runs (149 to 150 atoms): 22 to 57 s each on one H100.", "the molecule O₂ in each method, in our DFT code (2 atoms): 634 s on 8 vCPUs (Intel Xeon).", "r²SCAN force constants by finite differences, in our DFT code (150 atoms): 156 s on 8 vCPUs (AMD EPYC).", "single points in r²SCAN, HSE06, DD-PBE0, HISS, with the search for lower states, in our DFT code (150 atoms): 109 s on one H100.", "single points in HSE06, with the search for lower states, in our DFT code (150 atoms): 38 s on one H100."]}